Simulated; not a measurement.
{"material": "amorphous SiO₂/largely crystalline HfO₂ with an oxide layer of 75% Na and 25% Ti", "family": "dipole layers between amorphous silica and largely crystalline hafnia", "design": {"dopant": "Ti", "codopant": "Na", "share": 75}, "added_cations_1e14_per_cm2": {"Na": 5.44, "Ti": 1.81}, "method": "Learned potentials made this structure. NEP89 quenched the two films, and PET-MAD relaxed them, and then, with every mass set to 25 u, melted the middle of the stack at 5000 K, held it at 3200 K for 4.5 ps, cooled it to 1400 K in 9 ps and then to 100 K, and relaxed it. r²SCAN at 500 eV (PAW, Γ point, dipole correction) then relaxed it for up to 12 steps, towards 0.12 eV/Å. Atoms tagged 0 stayed where the potentials put them, and those tagged 2 moved as one body. The undoped stacks' and crystalline oxides' values were calculated beforehand in the DFT code, with the same PAW files. A threshold shift is the vacuum step of a blank, which is the same stack with a layer of HfO₂, less this stack's.", "check_against_measurements": "This method missed its check: for six elements, differences between mean shifts were 0.32 V off, where 0.25 was allowed and predicting no change gives 0.44. That supports a large change's direction, and not its size. The other quantities are unchecked. No measured shift was compared for Na. Measured with Ti alone, in other stacks: about +0.25 V for 1 nm of its oxide (Maeng et al., Applied Physics Letters 96, 082905, 2010).", "limits": "There is no silicon channel, gate metal or fixed charge, and the layer was put at the interface by hand. The potentials have no explicit long-range electrostatics. PET-MAD's energies favour large dipoles more than r²SCAN's do, so it probably exaggerates differences between layers. The slab's free faces can set its gap. The melt's height is fixed by an assumed volume for each oxide, which the added thickness mostly repeats.", "note": "This is one small glass. Its step scatters from glass to glass by 0.6 to 1.2 V, depending on the layer, so only the mean of many is a prediction. A state's shares are as the DFT code divides it among the atoms, and another division would give other shares.", "zero_of_the_shifts": "The blank only adds HfO₂ to HfO₂, which should shift nothing, yet its vacuum step lies 0.26 ± 0.05 V from that of the stack with no layer, for an unknown cause. So the zero of these shifts is unsure by about that much, and those from the blank were mostly more negative than the measured ones.", "threshold_shift_of_all_cells_V": {"mean": -1.309, "standard_error": 0.075, "cells": 128, "mean_from_the_stack_with_no_layer": -1.045}, "r2SCAN": {"vacuum_step_hafnia_less_silica_eV": -0.279, "slab_gap_eV": 2.479, "highest_filled_state_shares": {"O": 0.93, "Si": 0.07, "Hf": 0.0, "Na": 0.0, "Ti": 0.0}, "lowest_empty_state_shares": {"O": 0.2, "Si": 0.02, "Hf": 0.01, "Na": 0.0, "Ti": 0.77}, "threshold_shift_V": -1.305, "largest_force_left_eV_per_angstrom": 0.106, "dopants": {"Na": {"effective_coordination_number": 4.12, "oxygen_bond_angstrom": 2.399, "share_of_its_oxygens_on_Si": 0.46, "share_of_its_oxygens_on_Hf": 0.62}, "Ti": {"effective_coordination_number": 4.76, "oxygen_bond_angstrom": 1.893, "share_of_its_oxygens_on_Si": 0.5, "share_of_its_oxygens_on_Hf": 0.5}}, "Si_O_Si_bridges": 43, "oxygens_on_one_Si": 10, "O_O_bonds": 0}, "structure_from_the_learned_potentials": {"cell_angstrom": [10.5, 10.5, 28.0], "elements": "O O Si O O O O Si O O O Si O O O Si O Si Si O O O O O O O Si O Si Si O O O Si O O Si O Si O Si O O O O Si O O Si O Si O O O O Si O O Si O O Si Si O O Si Si O Si Si O O O Hf O Hf O Hf Hf Hf Hf Hf O O O O O Hf O O O O O O O Hf O Hf O Hf O Hf O O Hf O Hf O Hf O O O Hf O O O O Hf O O O O O Hf O Hf Hf O O O Hf O Hf O O O O Hf O Hf O O O O Na Ti O O O O Na Na Na Na O O O Na Ti", "tags": "011101100111100111110100110110010101000001100110000011000111101100001101111222121222221211121211222122211122121111222122121211211211111122222121111111111111111", "positions_angstrom": [[8.967, 6.445, 8.056], [8.95, 10.067, 14.745], [1.226, 3.312, 11.827], [6.229, 6.867, 12.031], [9.405, 0.626, 7.942], [1.619, 6.076, 18.117], [9.274, 4.844, 10.144], [9.169, 3.607, 6.187], [5.308, 5.463, 5.228], [5.23, 3.13, 13.111], [10.236, 10.0, 12.592], [7.729, 7.473, 11.784], [5.04, 6.74, 9.626], [7.286, 8.563, 7.82], [1.901, 3.538, 7.469], [0.78, 0.23, 11.619], [8.307, 10.338, 10.33], [2.014, 4.298, 8.886], [9.494, 10.303, 9.353], [2.926, 9.358, 9.559], [4.008, 9.13, 7.309], [3.575, 4.739, 9.008], [6.119, 5.39, 7.661], [0.86, 5.498, 8.729], [4.657, 10.402, 11.245], [7.991, 1.012, 12.844], [3.455, 10.267, 8.304], [8.854, 6.378, 12.235], [3.421, 9.374, 11.15], [6.698, 5.622, 6.109], [3.082, 10.198, 5.147], [0.464, 0.164, 10.041], [2.336, 0.606, 7.48], [8.706, 10.1, 13.124], [7.866, 4.524, 5.762], [0.872, 1.776, 12.078], [9.377, 0.523, 6.315], [7.292, 7.122, 5.753], [1.704, 3.716, 5.866], [3.676, 7.601, 5.013], [1.979, 0.696, 5.885], [2.158, 9.936, 11.96], [3.374, 6.567, 14.737], [3.804, 6.419, 7.193], [4.608, 0.813, 8.827], [4.07, 3.597, 12.072], [6.365, 1.896, 10.916], [8.884, 2.026, 5.863], [8.414, 7.812, 8.73], [9.402, 3.874, 7.772], [4.685, 5.792, 8.384], [0.396, 0.261, 5.738], [1.493, 3.564, 10.225], [2.554, 3.686, 12.67], [2.661, 4.949, 5.303], [9.754, 5.168, 8.677], [0.123, 4.007, 5.505], [10.475, 4.228, 12.389], [1.758, 2.635, 16.353], [4.379, 5.159, 11.655], [7.817, 7.515, 10.177], [7.172, 8.71, 6.186], [9.118, 4.872, 11.729], [3.948, 2.501, 10.85], [8.358, 9.813, 5.817], [4.127, 9.036, 5.692], [3.829, 6.07, 5.61], [2.122, 2.226, 5.31], [4.839, 6.652, 11.243], [4.97, 1.278, 10.406], [5.762, 9.239, 5.52], [9.781, 8.71, 8.797], [5.173, 2.225, 17.187], [4.384, 8.108, 15.479], [8.872, 4.039, 17.083], [3.786, 9.314, 21.452], [0.285, 5.432, 22.932], [2.033, 1.477, 22.555], [5.483, 8.478, 18.664], [7.282, 4.069, 21.462], [5.458, 5.412, 18.72], [2.035, 6.729, 22.56], [9.024, 5.48, 20.98], [7.286, 7.877, 22.987], [9.022, 0.229, 20.969], [0.284, 7.875, 22.983], [0.417, 8.72, 19.315], [0.284, 4.066, 21.458], [7.005, 6.75, 18.868], [2.434, 4.165, 16.608], [7.96, 1.458, 17.476], [5.537, 8.199, 21.171], [0.404, 2.776, 15.511], [2.033, 5.479, 20.977], [4.061, 6.911, 19.265], [7.183, 6.758, 16.344], [7.282, 2.624, 22.985], [7.284, 9.315, 21.452], [9.031, 2.953, 21.168], [8.825, 5.156, 18.779], [9.033, 8.199, 21.168], [0.283, 9.314, 21.454], [7.279, 0.182, 22.926], [0.057, 4.185, 19.365], [8.993, 8.627, 18.539], [9.215, 6.805, 17.692], [9.03, 1.479, 22.554], [5.532, 2.953, 21.171], [2.274, 7.898, 18.808], [5.536, 5.481, 20.979], [5.196, 7.083, 17.177], [3.689, 9.36, 19.335], [4.628, 0.712, 15.877], [7.467, 8.765, 16.936], [3.786, 0.18, 22.925], [2.036, 2.95, 21.166], [0.284, 2.623, 22.978], [9.467, 4.28, 15.182], [5.531, 0.23, 20.967], [3.785, 7.874, 22.983], [7.16, 4.125, 19.334], [2.034, 8.2, 21.168], [6.129, 7.478, 14.839], [5.536, 6.728, 22.565], [4.08, 9.804, 14.561], [1.984, 6.125, 16.009], [5.532, 1.475, 22.555], [8.224, 5.826, 15.006], [3.88, 4.086, 19.314], [0.276, 0.182, 22.925], [6.948, 2.855, 16.49], [7.845, 3.974, 12.1], [1.986, 4.228, 18.716], [7.89, 8.789, 12.659], [0.404, 5.692, 15.074], [4.9, 9.693, 17.103], [7.281, 5.433, 22.942], [9.033, 6.73, 22.564], [3.781, 2.622, 22.985], [3.784, 4.066, 21.459], [2.031, 0.227, 20.972], [1.534, 2.354, 17.981], [3.784, 5.432, 22.934], [2.432, 8.088, 16.792], [0.817, 10.234, 15.345], [8.04, 10.428, 16.304], [6.291, 4.849, 16.888], [2.709, 1.473, 15.801], [9.625, 10.052, 17.351], [7.756, 3.182, 14.639], [6.226, 5.319, 13.815], [1.371, 7.849, 8.639], [3.087, 1.036, 19.008], [6.417, 1.504, 19.241], [3.791, 7.854, 11.586], [6.586, 0.919, 15.411], [7.237, 9.388, 19.374], [9.902, 1.603, 18.63], [6.987, 2.454, 12.589]]}, "structure_after_r2SCAN": {"cell_angstrom": [10.5, 10.5, 28.0], "elements": "O O Si O O O O Si O O O Si O O O Si O Si Si O O O O O O O Si O Si Si O O O Si O O Si O Si O Si O O O O Si O O Si O Si O O O O Si O O Si O O Si Si O O Si Si O Si Si O O O Hf O Hf O Hf Hf Hf Hf Hf O O O O O Hf O O O O O O O Hf O Hf O Hf O Hf O O Hf O Hf O Hf O O O Hf O O O O Hf O O O O O Hf O Hf Hf O O O Hf O Hf O O O O Hf O Hf O O O O Na Ti O O O O Na Na Na Na O O O Na Ti", "tags": "011101100111100111110100110110010101000001100110000011000111101100001101111222121222221211121211222122211122121111222122121211211211111122222121111111111111111", "positions_angstrom": [[8.967, 6.445, 8.056], [8.656, 9.835, 14.842], [1.218, 3.276, 11.765], [6.173, 6.841, 11.98], [9.405, 0.626, 7.942], [0.849, 5.514, 18.15], [9.179, 4.817, 10.13], [9.169, 3.607, 6.187], [5.308, 5.463, 5.228], [5.2, 3.161, 12.976], [10.151, 9.976, 12.724], [7.686, 7.404, 11.753], [4.992, 6.781, 9.603], [7.286, 8.563, 7.82], [1.901, 3.538, 7.469], [0.66, 0.217, 11.707], [8.16, 10.25, 10.217], [2.017, 4.289, 8.879], [9.428, 10.281, 9.346], [2.895, 9.398, 9.566], [4.008, 9.13, 7.309], [3.574, 4.742, 8.997], [6.119, 5.39, 7.661], [0.86, 5.498, 8.729], [4.568, 10.471, 11.286], [7.908, 0.88, 12.857], [3.455, 10.267, 8.304], [8.783, 6.313, 12.261], [3.349, 9.424, 11.17], [6.698, 5.622, 6.109], [3.082, 10.198, 5.147], [0.335, 0.131, 10.132], [2.336, 0.606, 7.48], [8.6, 9.99, 13.222], [7.866, 4.524, 5.762], [0.73, 1.786, 12.084], [9.377, 0.523, 6.315], [7.292, 7.122, 5.753], [1.704, 3.716, 5.866], [3.676, 7.601, 5.013], [1.979, 0.696, 5.885], [2.068, 9.95, 11.968], [2.655, 6.103, 14.763], [3.804, 6.419, 7.193], [4.608, 0.813, 8.827], [4.039, 3.606, 11.962], [6.375, 1.872, 10.908], [8.884, 2.026, 5.863], [8.414, 7.812, 8.73], [9.402, 3.874, 7.772], [4.685, 5.792, 8.384], [0.396, 0.261, 5.738], [1.501, 3.469, 10.157], [2.558, 3.565, 12.61], [2.661, 4.949, 5.303], [9.754, 5.168, 8.677], [0.123, 4.007, 5.505], [10.611, 4.348, 12.244], [1.133, 2.123, 16.371], [4.267, 5.204, 11.613], [7.817, 7.447, 10.158], [7.172, 8.71, 6.186], [9.156, 4.83, 11.741], [3.972, 2.558, 10.707], [8.358, 9.813, 5.817], [4.127, 9.036, 5.692], [3.829, 6.07, 5.61], [2.122, 2.226, 5.31], [4.765, 6.689, 11.212], [4.974, 1.292, 10.388], [5.762, 9.239, 5.52], [9.777, 8.705, 8.786], [4.555, 1.698, 17.214], [3.714, 7.578, 15.516], [8.206, 3.477, 17.123], [3.017, 8.687, 21.493], [-0.485, 4.806, 22.973], [1.264, 0.85, 22.596], [4.702, 7.874, 18.743], [6.512, 3.443, 21.503], [4.72, 4.802, 18.759], [1.265, 6.103, 22.601], [8.255, 4.853, 21.021], [6.517, 7.251, 23.028], [8.253, -0.398, 21.01], [-0.485, 7.249, 23.024], [-0.345, 8.119, 19.372], [-0.486, 3.44, 21.498], [6.214, 6.184, 18.938], [1.799, 3.648, 16.662], [7.31, 0.933, 17.511], [4.768, 7.573, 21.212], [-0.193, 2.321, 15.494], [1.264, 4.852, 21.018], [3.292, 6.287, 19.263], [6.489, 6.235, 16.405], [6.512, 1.998, 23.026], [6.514, 8.689, 21.493], [8.261, 2.327, 21.209], [8.074, 4.567, 18.844], [8.264, 7.573, 21.209], [-0.486, 8.688, 21.494], [6.509, -0.444, 22.967], [-0.694, 3.581, 19.404], [8.242, 8.09, 18.584], [8.456, 6.237, 17.804], [8.26, 0.852, 22.595], [4.763, 2.326, 21.212], [1.496, 7.313, 18.859], [4.766, 4.855, 21.019], [4.481, 6.546, 17.197], [2.915, 8.752, 19.377], [4.03, 0.158, 15.927], [6.92, 8.255, 16.873], [3.016, -0.447, 22.966], [1.266, 2.323, 21.206], [-0.485, 1.996, 23.018], [8.834, 3.794, 15.256], [4.762, -0.397, 21.008], [3.015, 7.248, 23.023], [6.414, 3.522, 19.37], [1.265, 7.573, 21.209], [5.458, 6.964, 14.868], [4.766, 6.102, 22.606], [3.44, 9.291, 14.605], [1.317, 5.601, 16.057], [4.763, 0.849, 22.596], [7.617, 5.366, 15.103], [3.128, 3.483, 19.36], [-0.493, -0.445, 22.966], [6.305, 2.329, 16.513], [8.052, 3.821, 12.36], [1.243, 3.679, 18.767], [7.824, 8.709, 12.636], [-0.248, 5.199, 15.11], [4.241, 9.156, 17.174], [6.512, 4.806, 22.983], [8.264, 6.103, 22.605], [3.012, 1.995, 23.025], [3.015, 3.44, 21.5], [1.262, -0.4, 21.013], [0.828, 1.814, 17.977], [3.015, 4.805, 22.975], [1.692, 7.578, 16.852], [0.423, 9.568, 15.576], [7.52, 9.952, 16.321], [5.656, 4.315, 16.95], [2.106, 0.954, 15.859], [8.981, 9.552, 17.486], [7.186, 2.687, 14.659], [6.033, 5.215, 13.579], [1.348, 7.853, 8.744], [2.289, 0.425, 19.051], [5.689, 0.84, 19.234], [3.738, 7.896, 11.574], [5.991, 0.385, 15.428], [6.464, 8.798, 19.395], [9.203, 1.113, 18.7], [6.947, 2.361, 12.643]]}, "run_times": ["melt and quench of 2 cells with the learned potential PET-MAD, 64 runs (159 atoms): 2,550 to 6,234 s each on 4 vCPUs (AMD EPYC, Intel Xeon).", "r²SCAN relaxation, 128 runs (159 atoms): 99 to 938 s each on 16 vCPUs (AMD EPYC, Intel Xeon).", "HSE06 single point, 4 runs (159 atoms): 542 to 815 s each on 16 vCPUs (AMD EPYC, Intel Xeon)."]}